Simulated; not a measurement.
{"formula": "MoO3", "space_group": "R3c", "property": "phonon spectrum", "method": {"name": "harmonic phonons by finite displacements in r²SCAN", "program": "The DFT code for the forces and phonopy 4.13 for the interpolation, with our own scripts for the force constants and sums", "known_error": "In our tests of r²SCAN on insulators without moments, the highest optical frequency at Γ, without any longitudinal shift, was typically 1.3% from the measured one (91 crystals) and the entropy at 298 K 1.2% (62), with nine in ten within about 6 and 4%, but one soft polar mode was 30% too low."}, "notes": ["The force constants are from frozen waves at 4 distinct wavevectors, on a superlattice that is at least 10 Å across.", "The LO–TO splitting is from Born charges and ε∞ found by perturbation theory with r²SCAN.", "The sums over the modes are given whether or not the crystal survives to each temperature, and leave out anharmonicity and thermal expansion.", "An instability between the calculated wavevectors could be missed, as could a weak one to a uniform strain.", "The Debye temperature is that of a Debye spectrum with the same mean frequency, and can lie far from the usual one, which rests on the sound waves.", "Wavevectors q are in the reciprocal axes of the conventional cell.", "The remaining notes are on the crystal's structure and ground state.", "The gap in r²SCAN is typically 20 to 30% too narrow, by our tests."], "caution": "Some of these results are doubtful; see the notes after them.", "values": {"has_imaginary_modes": false, "highest_frequency_cm-1": 1021, "optical_frequencies_at_gamma_cm-1": [72, 72, 162, 227, 229, 229, 292, 292, 335, 338, 338, 363, 415, 415, 415, 690, 690, 812, 833, 833, 1021], "frequencies_at_zone_boundary_cm-1": {"q = (0, 1/2, 1)": [76, 87, 112, 133, 197, 205, 219, 262, 269, 296, 326, 332, 335, 342, 358, 398, 417, 429, 685, 730, 775, 845, 974, 999], "q = (1/2, 0, 1/2)": [95, 95, 136, 136, 176, 176, 226, 226, 273, 273, 302, 302, 365, 365, 374, 374, 401, 401, 773, 773, 822, 822, 993, 993], "q = (0, 0, 3/2)": [96, 96, 96, 96, 179, 179, 252, 252, 252, 252, 266, 266, 378, 378, 378, 378, 423, 423, 770, 770, 770, 770, 989, 989]}, "dispersion_cm-1": {"(ζ, 0, 0)": {"ζ = 0": [0, 0, 0, 72, 90, 162, 227, 229, 230, 292, 300, 335, 338, 363, 392, 415, 415, 417, 690, 812, 831, 833, 966, 1021], "ζ = 3/8*": [66, 91, 127, 130, 155, 182, 199, 249, 266, 275, 310, 326, 344, 358, 380, 385, 400, 415, 715, 809, 809, 831, 979, 1010], "ζ = 3/4*": [63, 97, 128, 133, 149, 194, 217, 232, 262, 275, 304, 316, 341, 361, 383, 393, 415, 416, 738, 769, 774, 823, 978, 1000], "ζ = 9/8*": [71, 80, 113, 115, 144, 202, 214, 236, 243, 279, 280, 313, 353, 360, 391, 398, 418, 424, 715, 753, 785, 819, 973, 1005], "ζ = 3/2": [76, 87, 112, 133, 197, 205, 219, 262, 269, 296, 326, 332, 335, 342, 358, 398, 417, 429, 685, 730, 775, 845, 974, 999]}, "(ζ, ζ, 0)": {"ζ = 0": [0, 0, 0, 72, 90, 162, 227, 229, 230, 292, 300, 335, 338, 363, 392, 415, 415, 417, 690, 812, 831, 833, 966, 1021], "ζ = 1/6*": [78, 81, 84, 118, 133, 175, 212, 245, 250, 286, 305, 329, 338, 359, 388, 395, 402, 415, 703, 808, 821, 834, 975, 1016], "ζ = 1/4*": [104, 113, 120, 137, 155, 188, 202, 238, 268, 284, 318, 327, 340, 361, 374, 388, 392, 412, 715, 807, 807, 824, 982, 1005], "ζ = 1/3*": [96, 127, 132, 144, 164, 195, 213, 227, 280, 291, 321, 332, 341, 360, 365, 381, 399, 413, 724, 767, 792, 832, 986, 993], "ζ = 1/2": [76, 87, 112, 133, 197, 205, 219, 262, 269, 296, 326, 332, 335, 342, 358, 398, 417, 429, 685, 730, 775, 845, 974, 999]}, "(0, 0, ζ)": {"ζ = 0": [0, 0, 0, 72, 72, 172, 227, 229, 229, 292, 292, 338, 338, 363, 415, 415, 415, 418, 690, 690, 833, 833, 951, 1021], "ζ = 3/8*": [18, 18, 62, 83, 83, 178, 223, 229, 229, 290, 290, 341, 341, 354, 413, 413, 418, 419, 696, 696, 829, 829, 954, 1019], "ζ = 3/4*": [42, 42, 102, 102, 115, 198, 214, 229, 229, 282, 282, 331, 349, 349, 405, 405, 419, 423, 714, 714, 816, 816, 962, 1013], "ζ = 9/8*": [71, 71, 109, 109, 153, 198, 230, 236, 236, 269, 269, 301, 362, 362, 393, 393, 421, 425, 741, 741, 796, 796, 975, 1003], "ζ = 3/2": [96, 96, 96, 96, 179, 179, 252, 252, 252, 252, 266, 266, 378, 378, 378, 378, 423, 423, 770, 770, 770, 770, 989, 989]}}, "density_of_states": {"bin_width_cm-1": 100, "percent_of_modes": [7, 18, 18, 24, 8, 0, 1, 10, 6, 6, 2]}, "mean_frequency_cm-1": 408, "mean_frequency_by_element_cm-1": {"Mo": 279, "O": 451}, "debye_temperature_of_the_mean_frequency_K": 782, "widest_gap_cm-1": 256, "branch_groups": [{"branches": 18, "range_cm-1": [0, 429], "kinetic_energy_percent": {"O": 71, "Mo": 29}}, {"branches": 4, "range_cm-1": [685, 845], "kinetic_energy_percent": {"O": 86, "Mo": 14}}, {"branches": 2, "range_cm-1": [951, 1021], "kinetic_energy_percent": {"O": 93}}], "zero_point_energy_meV_per_atom": 75.9, "vibrational_free_energy_meV_per_atom": {"50 K": 76, "100 K": 74, "200 K": 66, "298 K": 50, "600 K": -33, "1000 K": -196}, "vibrational_entropy_J_per_K_mol_atoms": {"50 K": 1.2, "100 K": 4.5, "200 K": 12.1, "298 K": 18.6, "600 K": 32.9, "1000 K": 44.8}, "isochoric_heat_capacity_J_per_K_mol_atoms": {"50 K": 2.7, "100 K": 7.5, "200 K": 14.4, "298 K": 18.0, "600 K": 22.5, "1000 K": 24.0}, "isochoric_specific_heat_at_298_K_J_per_g_K": 0.5, "mean_on_site_force_constant_N_per_m": {"Mo": 727, "O": 265}, "rms_displacement_along_one_axis_at_298_K_Å": null, "rms_displacement_along_one_axis_at_0_K_Å": null, "rms_displacement_by_axis_at_298_K_Å": null}, "measured": ["Measured on MoO3 (Pnma): Debye temperature 340 K (calorimetric, specific heat).", "Measured on MoO3 (Pnma): heat capacity 73.88 J/(mol K) (298.16 K).", "Measured on MoO3 (Pnma): heat capacity 17.92 cal/(mol K) (298 K).", "Measured on MoO3 (Pnma): heat capacity 74.88 J/(mol K) (298.15 K).", "Measured on MoO3 (α, orthorhombic, Pnma): highest zone-centre phonon 995 cm⁻¹ (powder, Raman-active modes only, Raman scattering).", "Measured on MoO3 (Pnma): highest zone-centre phonon 1004 cm⁻¹ (298 K, b_u Mo-O1 stretch, infrared spectroscopy).", "Measured on MoO3 (orthorhombic alpha, Pnma): highest zone-centre phonon 996 cm⁻¹ (300 K, micro-Raman).", "Measured on MoO3 (Pnma): standard entropy 77.74 J/(mol K) (298.15 K).", "Measured on MoO3 (molybdite, Pnma): standard entropy 18.58 cal/(mol K), or 19.43 J/(K·mol of atoms) (298 K).", "Measured on MoO3 (orthorhombic, Pnma): standard entropy 77.7 J/(mol K) (298 K)."], "structure": {"cell": {"a": 5.266, "c": 13.459}, "sites": [["Mo", "6a", 0, 0, 0], ["O", "18b", 0.0002, 0.4286, 0.2747]], "relaxed_in": "r²SCAN", "starting_structure": "a calculated one from the Alexandria database"}, "ground_state": {"method": "r²SCAN", "program": "dft", "energy_above_hull_meV_per_atom": 14, "magnetic_order": "none"}, "notes_on_the_results": {"notes": ["No mode is imaginary at the wavevectors that were calculated. Between them the interpolation dips to 36i cm⁻¹ in a few modes, which is probably its own error. Calculated directly at q = (1/8, 0, 1/2), where it gave 36i, the lowest mode is 38 cm⁻¹.", "The optical frequencies at Γ are without the shift of the longitudinal modes, which takes none above the highest.", "The zone's boundary is listed only where a wave doubles the cell. The softest mode there has 58% of its kinetic energy on Mo and 42% on O. O moves furthest.", "The displacements are unsettled and may be far off, and the sums at 50 to 200 K are less sure than the rest, since they rest on the longest waves, which the interpolation makes too soft.", "The dispersion's lines are in the reciprocal axes of the conventional cell, and run from Γ up to the wave that doubles the primitive cell. A point with * is interpolated, which is least sure for the lowest branches, and can make a real mode imaginary. At ζ = 0 the longitudinal modes have their shift for that direction. Here the interpolation may well make the lowest modes too soft.", "The remaining notes are on the crystal's structure and ground state.", "The crystal's relaxation began in space group Cc with 8 atoms in the primitive cell, and ended within 0.03 Å of the higher symmetry of space group R3c.", "The crystal lies 14 meV per atom above another structure of this formula, one from the Materials Project in space group P2_1/c."]}, "run_times": {"this_property": ["r²SCAN single point, 10 runs (8 atoms): from 10 s to 20 s (both of those: 200 k-points) on 4 vCPUs (AMD EPYC), summing to 2.8 min.", "r²SCAN single point, 40 runs: from 6 s (16 atoms, 100 k-points) to 36 s (64 atoms, 18 k-points) on 16 vCPUs (AMD EPYC), summing to 11 min.", "r²SCAN DFPT permittivity and Born charges with their ground state (8 atoms, 5×5×5 k-mesh, further k-points of its own for the field's response): 9 s on 16 vCPUs (AMD EPYC).", "phonopy, phonon spectrum and thermal properties from given force constants (8 atoms): 2 s on 4 vCPUs (AMD EPYC).", "phonopy, phonon density of states from given force constants (8 atoms): 2 s on 4 vCPUs (Intel Xeon).", "phonopy, phonon dispersion from given force constants (8 atoms): 1 s on 4 vCPUs (Intel Xeon).", "Together these used 3.1 vCPU-hours."]}}